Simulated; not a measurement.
{"formula": "Na2CaCeF8", "space_group": "I-4m2", "property": "Bader charges", "method": {"name": "r²SCAN, with Bader's analysis of the density", "program": "our DFT code", "known_error": "In our tests on over 100 crystals, our DFT code's and VASP's mean charges of an element differed by 0.01 e in the median, and by about 0.3 e at most, in perchlorates, where our DFT code's match a calculation with all the electrons."}, "notes": ["A Bader charge is not an oxidation state: in a salt it's usually smaller, and in an alloy it also counts how the atoms share the space.", "Our own script averages the atoms' charges, and gives any maximum of the density on a bond between two like atoms of a non-metal or metalloid to those atoms.", "The remaining notes are on the crystal's structure and ground state.", "The gap of a halide in r²SCAN is typically 25 to 35% too narrow, by our tests."], "structure": {"cell": {"a": 5.447, "c": 10.839}, "sites": [["Na", "2a", 0, 0, 0], ["Na", "2c", 0, 0.5, 0.25], ["Ca", "2b", 0, 0, 0.5], ["Ce", "2d", 0, 0.5, 0.75], ["F", "16j", 0.2358, 0.2566, 0.628]], "relaxed_in": "r²SCAN", "starting_structure": "a calculated one from the Alexandria database"}, "values": {"mean_charges_e": {"Na": 0.91, "Ca": 1.7, "Ce": 2.66, "F": -0.77}, "mean_basin_volumes_Å3": {"Na": 8.0, "Ca": 11.3, "Ce": 14.8, "F": 14.8}}, "ground_state": {"method": "r²SCAN", "program": "our DFT code", "energy_above_hull_meV_per_atom": 0, "magnetic_order": "none"}, "run_times": {"this_property": ["Our DFT code, r²SCAN single point with Bader charges (12 atoms, 245 k-points): 27 s on 4 vCPUs (Intel Xeon)."]}}